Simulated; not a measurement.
{"formula": "Nb3Au2", "space_group": "I4/mmm", "property": "vacancy", "of": {"defect": "Nb vacancy", "site": ["Nb", "4e", 0, 0, 0.3999], "ends_as": "Au on Nb's site beside a vacancy of Au", "charge": 0}, "method": {"name": "r²SCAN supercell, relaxed in a fixed cell", "program": "dft", "known_error": "In 25 pure metals the vacancy's energy was 0.3 eV from the measured one on average and up to 1.1 eV off; no alloy or metallic compound was checked, and of magnetic compounds only two oxides, whose O vacancies were 0.3 and 0.9 eV too high."}, "notes": ["Those differ slightly, which adds to the error of any difference between the runs, and can by itself fail a check.", "It is in a supercell of 50 atoms that repeats every 9.3 Å.", "In the compound the chemical potential of Nb is at most its element's, and wherever it is lower, the vacancy costs less by as much.", "An element's sites are numbered in the order in which the structure lists them.", "The values leave out spin–orbit coupling."], "structure": {"cell": {"a": 3.403, "c": 15.275}, "sites": [["Nb", "2a", 0, 0, 0], ["Nb", "4e", 0, 0, 0.3999], ["Au", "4e", 0, 0, 0.1995]], "relaxed_in": "r²SCAN", "starting_structure": "a measured one from the Crystallography Open Database"}, "values": {"formation_energy_with_its_atom_put_in_its_element_eV": 2.27, "the_same_with_no_atom_moved_eV": 2.93, "element_as": "bcc Nb (space group Im-3m)", "change_of_net_moment_muB": 0.0}, "ground_state": {"method": "r²SCAN", "program": "dft", "energy_above_hull_meV_per_atom": 0, "magnetic_order": "none"}, "notes_on_the_results": {"notes": ["Of the sites that DFT relaxed, the cheapest is Nb2.", "Relaxing moves the nearest atoms: 5 Au by 0.01 to 2.91 Å inwards; 9 Nb by between 0.04 Å inwards and 0.08 Å outwards. One Au atom moves into the empty site and leaves its own, so the defect is an antisite beside a vacancy of Au. The distances that shorten by 0.4 Å or more, to under 3.6 Å, are 4 Au–Nb from 5.18 to 2.84 Å, 1 Au–Nb from 6.12 to 2.95 Å and 4 Au–Nb from 4.58 to 3.37 Å.", "A learned potential (PET-OMat) gave DFT its first guesses, and found no other low minimum by pushing the atoms around this vacancy. The potential also relaxed nearby atoms of other elements into the empty site. Only its lowest result was a further starting structure for DFT, with one Au moved in from 3.1 Å away. That led to the lowest form. A form with the site still empty could persist behind a barrier, which wasn't calculated. Such a starting structure might lower another site too. Such a search can miss a still lower form. Also relaxed: Nb2 from its first guess, 0.44 eV higher (its largest move is Au's 0.15 Å); Nb1, 0.85 eV higher (its largest move is Au's 0.08 Å). Part of that comparison is only on the relaxation's coarser k-points."]}, "run_times": {"this_property": ["The learned potential PET-OMat, relaxations of a supercell with a vacancy (49 atoms, 2 defect positions): 26 s on 16 vCPUs (Intel Xeon).", "r²SCAN relaxation in a fixed cell, 2 runs (49 atoms, 18 k-points): 2.6 min (4 steps) and 5.9 min (5 steps) on 16 vCPUs (AMD EPYC).", "r²SCAN single point, 8 runs: from 23 s (5 atoms, 1,680 k-points) to 12 min (49 atoms, 168 k-points) on 16 vCPUs, summing to 34 min.", "r²SCAN single point (5 atoms, 180 k-points): 5 s on 4 vCPUs (AMD EPYC).", "r²SCAN relaxation in a fixed cell, 2 runs (18 k-points, 5 steps): 70 s (50 atoms) and 5.7 min (49 atoms) on 16 vCPUs (Intel Xeon).", "r²SCAN single point, 2 runs (49 atoms): 4.7 min (168 k-points) and 5.1 min (18 k-points, spin-polarised) on 16 vCPUs (Intel Xeon).", "r²SCAN single point (49 atoms, 18 k-points, spin-polarised): 28 min on 4 vCPUs (Intel Xeon).", "Together these used 18 vCPU-hours.", "Its runs, timed or not, include those on the perfect crystal, but not any shared ones behind its element's energy.", "Besides those, the learned potential PET-OMat, relaxations with an atom of another element moved into the empty site: 6 min on 16 vCPUs (AMD EPYC), for 64 vacancies at once."]}}